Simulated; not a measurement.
{"formula": "HoFeO3", "space_group": "Pnma", "property": "the electronic and static permittivities, Born charges and optical vibrations at Γ", "method": {"name": "the dielectric response, starting from the crystal as relaxed in r²SCAN+U (U = 2.5 eV on Fe)", "program": "our DFT code", "run_in": "PBEsol+U", "as_run": ["Perturbation theory here doesn't take r²SCAN+U with spin, so the crystal was relaxed again in PBEsol+U, with a U of 3.5 eV on Fe. Its cell is then 1.0% smaller, and its gap on the k-mesh is 2.03 eV."], "by_quantity": ["birefringence: PBEsol+U, of the electrons alone, at long wavelengths, on the crystal relaxed again in that, with a U of 3.5 eV on Fe; in size", "electronic permittivity, static permittivity: PBEsol+U, on the crystal relaxed again in that, with a U of 3.5 eV on Fe", "refractive index: PBEsol+U, of the electrons alone, at long wavelengths, on the crystal relaxed again in that, with a U of 3.5 eV on Fe"], "in_general": "Perturbation theory gives the electronic permittivity and Born charges, without dispersion corrections. Where it can't take the ground state's functional, the crystal is relaxed in another. Harmonic vibrations give the ions' part. Against measurements, r²SCAN's electronic permittivity was typically 5% off (HSE06's 2%), at worst 31% high or 66% low, and the top frequency 3%. Across 120 crystals, r²SCAN's static permittivity was typically 4% off below 20, and 21% above. Our DFT code gives the electrons' response and force constants. A repeat uses VASP. Our own scripts take slopes where VASP gives only forces or Berry phases, impose symmetry and sum rules, find the modes, and apply Gonze and Lee's formulas.", "caveats": ["In our tests on other crystals, without a U, PBEsol's electronic permittivity was typically 10% above measurement, and more at narrow gaps.", "Our PAW files hold the 4f electrons of Ho in the core, as those of a trivalent ion, so its 4f moments and levels are left out unless a method treats that shell by name."]}, "notes": ["Our DFT code calculated the response to a field and the vibrations at Γ by perturbation theory in PBEsol+U, for the relaxed crystal, in its magnetic order."], "structure": {"cell": {"a": 5.586, "b": 7.601, "c": 5.25}, "sites": [["Ho", "4c", 0.0706, 0.25, 0.4796], ["Fe", "4a", 0, 0, 0], ["O", "4c", 0.4574, 0.25, 0.6166], ["O", "8d", 0.1948, 0.5597, 0.6916]], "relaxed_in": "r²SCAN+U (U = 2.5 eV on Fe)", "starting_structure": "a measured one from the Crystallography Open Database"}, "values": {"electronic_permittivity": 6.4, "static_permittivity": 26.7, "refractive_index": 2.53, "birefringence": 0.084, "lowest_optical_vibration_at_Γ_in_cm⁻¹": 73, "highest_vibration_at_Γ_without_the_longitudinal_shift_in_cm⁻¹": 626, "highest_vibration_at_Γ_with_the_longitudinal_shift_in_cm⁻¹": 626}, "notes_on_the_results": {"notes": ["Perturbation theory here doesn't take r²SCAN+U with spin, so the crystal was relaxed again in PBEsol+U, with a U of 3.5 eV on Fe. Its cell is then 1.0% smaller, and its gap on the k-mesh is 2.03 eV. In our tests on other crystals, without a U, PBEsol's electronic permittivity was typically 10% above measurement, and more at narrow gaps.", "Electronic permittivity ε∞, with the ions held: 6.65 along a, 6.22 along b and 6.34 along c, with a mean of 6.40. Well below the gap and above the vibrations, the mean gives a refractive index of 2.530, and the birefringence is 0.084.", "Born charges in e, as means over directions: Ho +3.85 (principal values +3.56, +3.76 and +4.21), Fe +4.06, O1 −2.65 (principal values −3.23, −2.80 and −1.91), O2 −2.63 (principal values −3.42, −2.35 and −2.12).", "Static permittivity, with the ions free and the cell held: 25.2 along a, 28.0 along b and 26.8 along c, with a mean of 26.7. Of the 20.3 that the ions add to the mean, 3.35 comes from the vibration at 152 cm⁻¹ (kinetic energy 55% O, 27% Ho and 18% Fe), 2.91 from that at 314 cm⁻¹ (51% Fe and 48% O) and 2.69 from that at 246 cm⁻¹ (68% Fe and 29% O). The polar vibrations' mean frequency, weighted by what each adds and taken over inverse squares, is 224 cm⁻¹.", "Optical vibrations at Γ, without the longitudinal shift, run from 73 to 626 cm⁻¹, and number 57. The lowest one's kinetic energy is 77% Ho and 15% O, and the highest one's 100% O. With the field that a long polar wave brings, the highest frequency in any direction is 626 cm⁻¹."]}, "run_times": {"this_calculation": ["Our DFT code, PBEsol+U single point (20 atoms, 54 k-points, spin-polarised): 35 s on 4 vCPUs (Intel Xeon).", "Our DFT code, PBEsol+U single point (20 atoms, 200 k-points, spin-polarised): 12 s on 16 vCPUs (AMD EPYC).", "Our DFT code, PBEsol+U relaxation (20 atoms, 54 k-points, spin-polarised, 6 steps): 24 s on 16 vCPUs (AMD EPYC).", "Our DFT code, PBEsol+U single point with band energies, 2 runs (20 atoms, 200 k-points, spin-polarised): 12 s (bands at 5 k-points) and 24 s (bands at 101 k-points) on 16 vCPUs (AMD EPYC).", "Our DFT code, PBEsol+U DFPT Γ-point phonons, permittivity and Born charges with their ground state (20 atoms, 72 k-points, 288-point k-mesh for the field's response in a reduced basis, spin-polarised): 19 min on 16 vCPUs (Intel Xeon).", "Together these used 5.6 vCPU-hours."]}}